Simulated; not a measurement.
{"series": "elimination from an adsorbed fragment, as the site changes (reaction: SiHCl* → Si* + HCl(g); crystal: Si; face: (001)-2×1; cover of the other sites: none)", "what_changes": "the site", "about": "These values are gathered from the members' own records, and the series may have further members that aren't given here. A pair of members is compared in the methods that have both. The methods disagree on it if two put it in opposite orders, each by more than any stated margin, and it's otherwise too close to tell if one is within that margin. Signs are counted likewise. A percentage is null where the mean size is within the margin. Agreement between methods doesn't show that they're right.", "quantities": [{"quantity": "the largest rise on the whole way from the reactants to the products, any desorption included, in eV", "methods_and_checks": ["Plane-wave PAW DFT on slabs in the DFT code, with no zero-point terms. A learned potential proposed the structures, r²SCAN+rVV10 converged them, and any other method is a single point on those. This sort of step hasn't been checked against measurements. Where 17 of our saddles' energies from the gas were set against experiments, mostly for small molecules on silicon and metals, r²SCAN+rVV10 was off by 0.38 eV on average (70% of their mean size), and too low in 16. On the same structures the error was 0.30 eV (55%) in rev-vdW-DF2, 0.28 eV (51%) in RPBE. RPBE has no dispersion term, so can put a state that dispersion binds, as it does a large adsorbed molecule, far too high. The methods' agreement is therefore also counted without it."], "members": [{"member": "bridging neighbouring atoms of two dimers in one row (Si and Si)", "note": "Its own record lists a doubt.", "r²SCAN+rVV10": 2.22, "HSE06-D3(BJ)": 2.11, "rev-vdW-DF2": 2.04, "RPBE": 1.64}, {"member": "bridging the two atoms of one dimer (Si and Si)", "note": "Its own record lists a doubt.", "r²SCAN+rVV10": 2.54, "HSE06-D3(BJ)": 2.48, "rev-vdW-DF2": 2.2, "RPBE": 1.98}], "agreement": {"margin": 0.03, "all methods but RPBE": {"on_each_member's_sign": {"agree": 2, "disagree": 0}, "on_each_pair's_order": {"agree": 1, "disagree": 0}}, "all methods": {"on_each_member's_sign": {"agree": 2, "disagree": 0}, "on_each_pair's_order": {"agree": 1, "disagree": 0}}, "HSE06-D3(BJ) against r²SCAN+rVV10": {"on_each_member's_sign": {"agree": 2, "disagree": 0}, "on_each_pair's_order": {"agree": 1, "disagree": 0}, "mean_difference": -0.085, "mean_absolute_difference_as_percent_of_the_mean_size": 3.6, "mean_absolute_difference_in_changes_between_members_as_percent_of_their_mean_size": 15.6}, "rev-vdW-DF2 against r²SCAN+rVV10": {"on_each_member's_sign": {"agree": 2, "disagree": 0}, "on_each_pair's_order": {"agree": 1, "disagree": 0}, "mean_difference": -0.26, "mean_absolute_difference_as_percent_of_the_mean_size": 10.9, "mean_absolute_difference_in_changes_between_members_as_percent_of_their_mean_size": 50.0}, "RPBE against r²SCAN+rVV10": {"on_each_member's_sign": {"agree": 2, "disagree": 0}, "on_each_pair's_order": {"agree": 1, "disagree": 0}, "mean_difference": -0.57, "mean_absolute_difference_as_percent_of_the_mean_size": 23.9, "mean_absolute_difference_in_changes_between_members_as_percent_of_their_mean_size": 6.3}}}, {"quantity": "the reaction energy, in eV", "methods_and_checks": ["Plane-wave PAW DFT on slabs in the DFT code, with no zero-point terms. A learned potential proposed the structures, r²SCAN+rVV10 converged them, and any other method is a single point on those. This sort of step hasn't been checked against measurements. Where 17 of our saddles' energies from the gas were set against experiments, mostly for small molecules on silicon and metals, r²SCAN+rVV10 was off by 0.38 eV on average (70% of their mean size), and too low in 16. On the same structures the error was 0.30 eV (55%) in rev-vdW-DF2, 0.28 eV (51%) in RPBE. RPBE has no dispersion term, so can put a state that dispersion binds, as it does a large adsorbed molecule, far too high. The methods' agreement is therefore also counted without it."], "members": [{"member": "bridging neighbouring atoms of two dimers in one row (Si and Si)", "note": "Its own record lists a doubt.", "r²SCAN+rVV10": 2.11, "HSE06-D3(BJ)": 2.11, "rev-vdW-DF2": 1.93, "RPBE": 1.62}, {"member": "bridging the two atoms of one dimer (Si and Si)", "note": "Its own record lists a doubt.", "r²SCAN+rVV10": 2.54, "HSE06-D3(BJ)": 2.48, "rev-vdW-DF2": 2.2, "RPBE": 1.98}], "agreement": {"margin": 0.03, "all methods but RPBE": {"on_each_member's_sign": {"agree": 2, "disagree": 0}, "on_each_pair's_order": {"agree": 1, "disagree": 0}}, "all methods": {"on_each_member's_sign": {"agree": 2, "disagree": 0}, "on_each_pair's_order": {"agree": 1, "disagree": 0}}, "HSE06-D3(BJ) against r²SCAN+rVV10": {"on_each_member's_sign": {"agree": 2, "disagree": 0}, "on_each_pair's_order": {"agree": 1, "disagree": 0}, "mean_difference": -0.03, "mean_absolute_difference_as_percent_of_the_mean_size": 1.3, "mean_absolute_difference_in_changes_between_members_as_percent_of_their_mean_size": 14.0}, "rev-vdW-DF2 against r²SCAN+rVV10": {"on_each_member's_sign": {"agree": 2, "disagree": 0}, "on_each_pair's_order": {"agree": 1, "disagree": 0}, "mean_difference": -0.26, "mean_absolute_difference_as_percent_of_the_mean_size": 11.2, "mean_absolute_difference_in_changes_between_members_as_percent_of_their_mean_size": 37.2}, "RPBE against r²SCAN+rVV10": {"on_each_member's_sign": {"agree": 2, "disagree": 0}, "on_each_pair's_order": {"agree": 1, "disagree": 0}, "mean_difference": -0.525, "mean_absolute_difference_as_percent_of_the_mean_size": 22.6, "mean_absolute_difference_in_changes_between_members_as_percent_of_their_mean_size": 16.3}}}]}